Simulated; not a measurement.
{"formula": "HfZr2Pd4Sb4", "space_group": "I-42m", "property": "spin–orbit splittings at the band edges", "method": {"name": "r²SCAN with spin–orbit coupling", "program": "dft", "known_error": "In our tests on 11 semiconductors with no atom heavier than tellurium, r²SCAN's split-off energies were typically 5% under the measured ones (in Carrier and Wei, arXiv:cond-mat/0403409), while its gaps are usually too narrow, and its spin splittings have had only one test against measurement (Sakano et al., arXiv:1205.3005)."}, "notes": ["The bands, and so the gap, were made self-consistent with spin–orbit coupling, with no atom moved.", "Coordinates of k are in the reciprocal axes of the conventional cell."], "caution": "The crystal's structure or ground state is in some doubt; see the notes after the results.", "structure": {"cell": {"a": 6.337, "c": 12.507}, "sites": [["Hf", "2a", 0, 0, 0], ["Zr", "4d", 0, 0.5, 0.25], ["Pd", "8i", 0.2389, 0.2389, 0.128], ["Sb", "4c", 0, 0.5, 0], ["Sb", "4e", 0, 0, 0.2605]], "relaxed_in": "r²SCAN", "starting_structure": "a calculated one from the Open Quantum Materials Database"}, "values": {"r²SCAN_gap_without_the_coupling_eV": 0.68, "r²SCAN_gap_with_the_coupling_eV": 0.65, "valence_top_at": "Γ", "conduction_bottom_at": "zone-boundary point k = (0, 0, 1)", "valence_split_off_energy_eV": 0.13, "valence_spin_splitting_meV": 0, "valence_spin_splitting_coefficient_α_eV_Å": 0.13, "conduction_spin_splitting_meV": 0, "conduction_spin_splitting_coefficient_α_eV_Å": 0.14}, "ground_state": {"method": "r²SCAN", "program": "dft", "energy_above_hull_meV_per_atom": 0, "magnetic_order": "none"}, "notes_on_the_results": {"notes": ["Without the coupling, the valence edge at Γ has three levels within 110 meV. With it, the second pair of levels there lies 38 meV lower than the first, and the third 184 meV lower. That fits one threefold level which the crystal field has split, with a split-off energy of 127 meV, though the levels' orbitals weren't examined.", "Without the coupling, the conduction edge at the zone-boundary point k = (0, 0, 1) has three levels within 139 meV. With it, the second pair of levels there lies 104 meV higher than the first, and the third 167 meV higher. The closest fit to one threefold level has a split-off energy of 74 meV, with the reverse of the coupling's sign in p orbitals. That doesn't count as a value, since the fit misses one of the levels by 9.5 meV.", "Spins at the valence edge: the band's two branches lie within 1 meV of each other. Near Γ they part by 2αk, with a linear coefficient α of 0.13 eV Å across [0 0 1] and next to nothing along it. The two branches carry next to no spin.", "Spins at the conduction edge: the band's two branches lie within 1 meV of each other. Near the zone-boundary point k = (0, 0, 1) they part by 2αk, with a linear coefficient α of 0.14 eV Å across [0 0 1] and next to nothing along it. The spins turn the opposite way to k as k goes round the point, in Dresselhaus's pattern. Their component along any one axis makes up at most 50% of their squared length, with each direction of k weighted by its splitting squared. Rashba's pattern makes up 0% of the spins' squared length, with the same weights.", "The remaining notes are on the crystal's structure and ground state.", "Without spin–orbit coupling, a narrow gap in r²SCAN of a compound of Sb, Te, Hg or Tl can be too wide as well as too narrow."]}, "run_times": {"this_property": ["r²SCAN+SOC single point with band energies (11 atoms, 75 k-points, with a search for the band edges over many further k-points): 67 s on 16 vCPUs (AMD EPYC)."]}}